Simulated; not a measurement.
{"formula": "BaCr2H6", "space_group": "Cmmm", "property": "band gap", "method": {"name": "HSE06, without phonons or spin–orbit coupling", "program": "dft", "known_error": "In our tests on 44 magnetic insulators of 3d metals, HSE06 missed the measured gap, mostly an edge of absorption, by 0.7 eV on average, and was usually too wide."}, "notes": ["Whether the gap is direct is judged in the zone of the magnetic cell, which is twice as large as the crystal's primitive cell and folds its bands.", "HSE06 can open a false gap in a magnetic chalcogenide, pnictide or intermetallic compound of V, Cr, Fe, Co or Ni that is really a metal, or make a real gap far too wide: in one of our tests three times the measured one.", "The remaining notes are on the crystal's structure and ground state.", "r²SCAN can choose the wrong magnetic order, or give one to a crystal that really has none.", "r²SCAN puts the magnetic metals Cr, Fe and Co too low in energy beside many of their compounds, so this crystal's energy above the hull may be too high."], "caution": "The crystal's structure or ground state is in some doubt; see the notes after the results.", "structure": {"cell": {"a": 4.967, "b": 8.351, "c": 5.1}, "sites": [["Ba", "2a", 0, 0, 0], ["Cr", "4j", 0, 0.3462, 0.5], ["H", "4l", 0, 0.5, 0.2548], ["H", "8m", 0.25, 0.25, 0.2894]], "relaxed_in": "r²SCAN", "starting_structure": "a calculated one, made by putting other elements into a structure from the Materials Project or the Crystallography Open Database and relaxing it with the learned potential PET-OMat"}, "values": {"band_gap_eV": 0.72, "gap_type": "direct", "least_direct_gap_eV": 0.72}, "ground_state": {"method": "r²SCAN", "program": "dft", "energy_above_hull_meV_per_atom": 16, "band_gap_eV": 0.29, "magnetic_order": "antiferromagnetic"}, "notes_on_the_results": {"notes": ["The remaining notes are on the crystal's structure and ground state.", "The crystal's relaxation began in space group P6/mmm with 9 atoms in the primitive cell, and didn't keep that symmetry.", "Against the structure on which the magnetic orders were first compared, the lowest one's relaxation strains the crystal by up to 4.0% and shifts atoms by up to 0.11 Å.", "Calculated moments can open a gap as narrow as this crystal's in one that is really a metal, as r²SCAN's do in TaSe₂, though a real gap may also be wider."]}, "run_times": {"this_property": ["HSE06 single point with band energies, 2 runs (18 atoms, 45 k-points, bands at 4 k-points, spin-polarised): 10 to 11 s each on 16 vCPUs (AMD EPYC).", "PBEsol+U single point, 2 runs (18 atoms, 16 k-points, spin-polarised): 6 to 8 s each on 4 vCPUs (Intel Xeon).", "PBEsol+U search for the lowest filling of the orbitals (18 atoms, 16 k-points, spin-polarised, light settings): 4 s on 4 vCPUs (Intel Xeon).", "HSE06 single point (18 atoms, 45 k-points, spin-polarised): 17 s on 16 vCPUs (Intel Xeon).", "Together these used 11 vCPU-minutes."]}}